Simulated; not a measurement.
{"formula": "CsBa2Cr2F11", "space_group": "I4/mmm", "property": "band gap", "method": {"name": "HSE06, without phonons or spin–orbit coupling", "program": "dft", "known_error": "In our tests on 44 magnetic insulators of 3d metals, HSE06 missed the measured gap, mostly an edge of absorption, by 0.7 eV on average, and was usually too wide."}, "notes": ["Excitations within a partly filled d shell can absorb light far below this gap.", "Coordinates of k are in the reciprocal axes of the conventional cell.", "The remaining notes are on the crystal's structure and ground state.", "r²SCAN+U can choose the wrong magnetic order, or give one to a crystal that really has none."], "structure": {"cell": {"a": 6.022, "c": 15.205}, "sites": [["Cs", "2a", 0, 0, 0], ["Ba", "4d", 0, 0.5, 0.25], ["Cr", "4e", 0, 0, 0.3736], ["F", "2b", 0, 0, 0.5], ["F", "4e", 0, 0, 0.2486], ["F", "16m", 0.2238, 0.2238, 0.3654]], "relaxed_in": "r²SCAN+U (U = 1 eV on Cr)", "starting_structure": "a measured one from the Crystallography Open Database"}, "values": {"band_gap_eV": 5.89, "gap_type": "indirect", "valence_top_at": "zone-boundary point k = (0.5, 0.5, 0.5)", "conduction_bottom_at": "zone-boundary point k = (0, 0, 1)", "least_direct_gap_eV": 5.93, "least_direct_gap_at": "zone-boundary point k = (0, 0, 1)", "sizes_of_the_largest_moments_within_atomic_spheres_μB": {"Cr": 2.41}}, "ground_state": {"method": "r²SCAN+U", "program": "dft", "energy_above_hull_meV_per_atom": 0, "band_gap_eV": 4.11, "magnetic_order": "antiferromagnetic"}, "run_times": {"this_property": ["HSE06 single point with band energies (16 atoms, 3×3×3 k-mesh, bands at 5 k-points, spin-polarised): 62 s on 16 vCPUs (AMD EPYC)."]}}